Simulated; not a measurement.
{"formula": "LiUCl6", "space_group": "C2", "property": "Bader charges", "method": {"name": "r²SCAN+rVV10, with Bader's analysis of the density", "program": "our DFT code", "known_error": "In our tests on over 100 crystals, our DFT code's and VASP's mean charges of an element differed by 0.01 e in the median, and by about 0.3 e at most, in perchlorates, where our DFT code's match a calculation with all the electrons."}, "notes": ["A Bader charge is not an oxidation state: in a salt it's usually smaller, and in an alloy it also counts how the atoms share the space.", "Our own script averages the atoms' charges, and gives any maximum of the density on a bond between two like atoms of a non-metal or metalloid to those atoms.", "The values leave out spin–orbit coupling.", "The remaining notes are on the crystal's structure and ground state.", "A partly filled 5f shell has several states in r²SCAN, and a calculation can end in one that is up to 0.1 eV per atom above the lowest, with another gap and another ranking of the magnetic orders. In our tests against measurement, r²SCAN bound uranium's fluorides and chlorides too strongly, by 0.06 to 0.24 eV per atom, and most at its highest valences.", "The ground state's moments on uranium are the spins alone, without the orbital moments that spin–orbit coupling brings. The real moments on uranium, and their order, may be quite different, or they may vanish.", "r²SCAN puts the filled 5f levels of uranium too high and the empty ones too low, so the real gap may be much wider than r²SCAN's, as it was by 1.5 to 2 eV in our tests of three dioxides.", "With spin–orbit coupling a gap in r²SCAN+rVV10 is usually too narrow, so it needn't be nearer the real one than the gap without.", "r²SCAN+rVV10 can choose the wrong magnetic order, or give one to a crystal that really has none."], "caution": "The crystal's structure or ground state is in some doubt; see the notes after the results.", "structure": {"cell": {"a": 6.381, "b": 10.94, "c": 6.388, "beta": 110.71}, "sites": [["Li", "2a", 0, 0, 0], ["U", "2b", 0, 0.1686, 0.5], ["Cl", "4c", 0.2358, 1.0041, 0.7562], ["Cl", "4c", 0.2457, 0.3296, 0.7503], ["Cl", "4c", 0.242, 0.1614, 0.261]], "relaxed_in": "r²SCAN+rVV10", "starting_structure": "a calculated one, made by putting other elements into a structure from the Materials Project or the Crystallography Open Database and relaxing it with the learned potential PET-OMat"}, "values": {"mean_charges_e": {"Li": 0.92, "U": 2.51, "Cl": -0.57}, "mean_basin_volumes_Å3": {"Li": 3.7, "U": 17.2, "Cl": 31.2}}, "ground_state": {"method": "r²SCAN+rVV10", "program": "our DFT code", "energy_above_hull_meV_per_atom": 10, "magnetic_order": "ferromagnetic", "kind_of_order_is_decided_in_this_method": false}, "notes_on_the_results": {"notes": ["The remaining notes are on the crystal's structure and ground state.", "The crystal's relaxation moved far from the starting structure.", "The crystal's strongest bonds, judged by their lengths, formed chains before its relaxation, and now form a three-dimensional network.", "The crystal lies 10 meV per atom above another structure of this formula, one built by analogy with a form of BaUI₆, in space group C2/c.", "The magnetic order is undecided, since the lowest states are too close to rank with confidence.", "The gap depends on the order: in r²SCAN+rVV10 and on the same k-points, another state, with opposed spins and no net moment, has a gap that is 0.11 eV wider."]}, "run_times": {"this_property": ["Our DFT code, r²SCAN+rVV10 single point with Bader charges (8 atoms, 192 k-points, spin-polarised): 17 s on 16 vCPUs (AMD EPYC)."]}}